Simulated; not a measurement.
{"formula": "MnWO4", "space_group": "P2/c", "property": "the gap and the moments in a hybrid functional", "method": {"name": "a hybrid functional, starting from the crystal as relaxed in r²SCAN+U (U = 1.7 eV on Mn and 3 eV on W)", "program": "dft", "settings": {"hybrid": "r2SCANh"}, "run_in": "r²SCANh", "as_run": ["The DFT code calculated the crystal as relaxed in r²SCAN+U, with no atom moved and in its magnetic order, in r²SCANh, which has 10% exact exchange at every range, with the rest of exchange and correlation from r²SCAN."], "in_general": "Bands and any moments are made self-consistent in the hybrid from the ground state's magnetic order, with atoms held and without spin–orbit coupling. The less a crystal screens, the more exact exchange it needs. In our tests against 125 nonmagnetic solids' measured gaps, HSE06 was mostly nearer where PBE0 gave under 5 eV, which averaged 0.5 too wide. PBE0 was nearer above. Beyond 6.5 eV both fell short. The DFT code gives the levels and the moments, and our own scripts find the band edges among them."}, "notes": ["The DFT code calculated the crystal as relaxed in r²SCAN+U, with no atom moved and in its magnetic order, in r²SCANh, which has 10% exact exchange at every range, with the rest of exchange and correlation from r²SCAN."], "structure": {"cell": {"a": 4.824, "b": 5.771, "c": 5, "beta": 91.1}, "sites": [["Mn", "2e", 0, 0.1816, 0.25], ["W", "2f", 0.5, 0.6799, 0.25], ["O", "4g", 0.2483, 0.1263, 0.6048], ["O", "4g", 0.2898, 0.3969, 0.0578]], "relaxed_in": "r²SCAN+U (U = 1.7 eV on Mn and 3 eV on W)", "starting_structure": "a measured one from the Crystallography Open Database"}, "values": {"band_gap_by_r²SCANh_in_eV": 2.97}, "notes_on_the_results": {"notes": ["Band gap (r²SCANh): 2.97 eV, indirect. The least direct gap is 3.06 eV. That is in the zone of the magnetic cell, which is twice as large as the crystal's primitive cell and folds its bands. r²SCAN+U's own gap is 2.58 eV, and its least direct gap is 2.68 eV.", "Moments in r²SCANh: Mn 4.18 (4.18 before) μB, with a net moment of 0.00 μB per formula unit."]}, "run_times": {"this_calculation": ["r²SCANh single point with band energies (24 atoms, 24 k-points, bands at 8 k-points, spin-polarised): 4.5 min on 16 vCPUs (AMD EPYC).", "PBEsol+U single point (24 atoms, 12 k-points, spin-polarised): 19 s on 4 vCPUs (Intel Xeon).", "r²SCANh single point (24 atoms, 24 k-points, spin-polarised): 5.3 min on 16 vCPUs (Intel Xeon).", "Together these used 2.6 vCPU-hours."]}}